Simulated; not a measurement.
{"formula": "CoSCl", "space_group": "C2/m", "property": "spin–orbit splittings at the band edges", "method": {"name": "r²SCAN with spin–orbit coupling", "program": "dft", "known_error": "In our tests on 11 semiconductors with no atom heavier than tellurium, r²SCAN's split-off energies were typically 5% under the measured ones (in Carrier and Wei, arXiv:cond-mat/0403409), while its gaps are usually too narrow, and its spin splittings have had only one test against measurement (Sakano et al., arXiv:1205.3005)."}, "notes": ["The bands, and so the gap, were made self-consistent with spin–orbit coupling, with no atom moved.", "The crystal has an inversion, which with time reversal keeps every level twofold, so no band's spins are split.", "Coordinates of k are in the reciprocal axes of the conventional cell."], "caution": "The crystal's structure or ground state is in some doubt; see the notes after the results.", "values": {"r²SCAN_gap_without_the_coupling_eV": 1.1, "r²SCAN_gap_with_the_coupling_eV": 1.1, "valence_top_at": "near k = (1, 0, −0.33)", "conduction_bottom_at": "zone-boundary point k = (1, 0, −0.5)", "valence_spin_splitting_meV": 0, "valence_spin_splitting_coefficient_α_eV_Å": 0, "conduction_spin_splitting_meV": 0, "conduction_spin_splitting_coefficient_α_eV_Å": 0}, "structure": {"cell": {"a": 12.412, "b": 3.235, "c": 5.839, "beta": 116.35}, "sites": [["Co", "4i", 0.2484, 0, 0.2387], ["S", "4i", 0.3525, 0, 0.0199], ["Cl", "4i", 0.1323, 0, 0.4652]], "relaxed_in": "r²SCAN+rVV10", "starting_structure": "a calculated one from the Open Quantum Materials Database"}, "ground_state": {"method": "r²SCAN+rVV10", "program": "dft", "energy_above_hull_meV_per_atom": 71, "magnetic_order": "none"}, "notes_on_the_results": {"notes": ["Without the coupling, neither edge is a threefold level that lies clear of the other bands, so no split-off energy is given.", "The remaining notes are on the crystal's structure and ground state.", "At its size, the gap in r²SCAN+rVV10 is typically 20 to 40% too narrow, by our tests, and can be under half the real one."]}, "run_times": {"this_property": ["r²SCAN single point, 2 runs (6 atoms): 5 s (80 k-points) and 15 s (384 k-points) on 4 vCPUs (Intel Xeon).", "r²SCAN single point with band energies, 2 runs (6 atoms, 80 k-points): 8 s (bands at 15 k-points) and 11 s (bands at 146 k-points) on 4 vCPUs (Intel Xeon).", "r²SCAN+SOC single point with band energies (6 atoms, 80 k-points, with a search for the band edges over many further k-points): 8 s on 16 vCPUs (Intel Xeon).", "Together these used 4.7 vCPU-minutes."]}}